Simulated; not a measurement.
{"formula": "C12H32N2O9", "space_group": "C2", "property": "orbital make-up of the electronic states", "method": {"name": "r²SCAN+rVV10, with Löwdin's projections of the states", "program": "our DFT code", "known_error": "In our tests on 61 crystals, our DFT code and VASP agreed within 0.05 eV on a centre and 1 point on a share nine times in ten, but another choice of orbitals often changes a share by 10 to 60% of itself, and typically moves a centre by 0.1 eV, or by 0.3 for an early metal's d and 0.7 for a metal's p."}, "notes": ["Our DFT code projects the states on free atoms' orbitals, made orthogonal by Löwdin's method, and our own script averages over energy, so counts and shares are approximate.", "A shell's centre is the mean energy of the middle 80% of its filled states, over all its element's atoms, and its marks are the means around their 10% and 90% points. Its count includes its share of the bonds, so a formally empty shell has one too.", "What a shell has below the lowest energy that is counted, as in the 2s bands of N, O and F, is left out, so its count can be short.", "Energies are from the valence-band top, and states are counted down to −12 eV. A shell may have gaps between its marks, so its centre is a mean and needn't be a level. Weight in a distant band can pull a mark far out, and the centre too.", "The shares of the highest filled and the lowest empty state are means over any states that are degenerate with them. Those within 0.3 eV can differ, since a flatter band nearby can outweigh that state.", "The rest of the states lies in shells that aren't named, such as most elements' outer s, or in no orbital, as between the atoms.", "The remaining notes are on the crystal's structure and ground state.", "In a crystal of molecules, the gap in r²SCAN+rVV10 was typically 35 to 45% narrower than by G₀W₀ in our tests."], "structure": {"cell": {"a": 10.014, "b": 7.235, "c": 11.828, "beta": 92.53}, "sites": [["C", "4c", 0.0771, 0, 0.3308], ["C", "4c", 0.1068, 0.5224, 0.8462], ["C", "4c", 0.1836, 0.4337, 0.497], ["C", "4c", 0.186, 0.3873, 0.6227], ["C", "4c", 0.2248, 0.018, 0.3056], ["C", "4c", 0.2459, 0.9981, 0.1783], ["H", "4c", 0.0152, 0.0888, 0.2751], ["H", "4c", 0.0389, 0.1365, 0.9469], ["H", "4c", 0.0421, 0.8576, 0.3202], ["H", "4c", 0.0602, 0.0406, 0.4178], ["H", "4c", 0.0837, 0.3945, 0.6514], ["H", "4c", 0.1001, 0.7871, 0.1438], ["H", "4c", 0.109, 0.4158, 0.0992], ["H", "4c", 0.1179, 0.3404, 0.4482], ["H", "4c", 0.1466, 0.5743, 0.4824], ["H", "4c", 0.159, 0.8558, 0.8197], ["H", "4c", 0.1881, 0.1038, 0.1323], ["H", "4c", 0.2116, 0.8216, 0.0455], ["H", "4c", 0.2175, 0.9245, 0.5381], ["H", "4c", 0.2189, 0.2441, 0.6364], ["H", "4c", 0.2437, 0.66, 0.6749], ["H", "4c", 0.2561, 0.7091, 0.1636], ["O", "2a", 0, 0.052, 0], ["O", "4c", 0.0409, 0.3805, 0.8692], ["O", "4c", 0.0608, 0.684, 0.8375], ["O", "4c", 0.2035, 0.4366, 0.0758], ["O", "4c", 0.2252, 0.9596, 0.8155], ["N", "4c", 0.1996, 0.8178, 0.1315]], "relaxed_in": "r²SCAN+rVV10", "starting_structure": "a measured one from the Crystallography Open Database"}, "values": {"filled_shells": {"C 2p": {"electrons_per_atom": 2.8, "centre_eV": -4.24, "lower_mark_eV": -7.9, "upper_mark_eV": -1.9}, "H 1s": {"electrons_per_atom": 0.6, "centre_eV": -4.97, "lower_mark_eV": -9.1, "upper_mark_eV": -2.1}, "O 2p": {"electrons_per_atom": 4.6, "centre_eV": -3.2, "lower_mark_eV": -7.2, "upper_mark_eV": -0.3}, "N 2p": {"electrons_per_atom": 3.9, "centre_eV": -7.0, "lower_mark_eV": -8.6, "upper_mark_eV": -3.8}}, "shares_within_0.3_eV_of_the_valence_band_top_percent": {"O 2p": 93, "C 2p": 3, "N 2p": 1, "H 1s": 1, "the rest": 2}, "shares_within_0.3_eV_of_the_conduction_band_bottom_percent": {"O 2p": 50, "C 2p": 24, "H 1s": 8, "the rest": 17}, "shares_of_the_highest_filled_state_percent": {"O 2p": 96, "C 2p": 2, "H 1s": 1, "N 2p": 1, "the rest": 1}, "shares_of_the_lowest_empty_state_percent": {"O 2p": 42, "C 2p": 19, "H 1s": 15, "the rest": 24}}, "ground_state": {"method": "r²SCAN+rVV10", "program": "our DFT code", "energy_above_hull_meV_per_atom": 180, "magnetic_order": "none"}, "notes_on_the_results": {"notes": ["The remaining notes are on the crystal's structure and ground state.", "Its volume ends 6% smaller than in the measured structure from which it began. The calculation leaves out thermal and zero-point expansion."]}, "run_times": {"this_property": ["Our DFT code, r²SCAN+rVV10 single point with density of states (55 atoms, 75 k-points, 500-point k-mesh for the density of states): 1.9 min on 16 vCPUs (AMD EPYC)."]}}